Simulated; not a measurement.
{"formula": "CaSnO3", "space_group": "Pnma", "property": "the elastic constants, and the bulk, shear and Young's moduli, in a hybrid", "method": {"name": "small strains in a hybrid, starting from the crystal as relaxed in B3LYP", "program": "dft", "run_in": "B3LYP", "as_run": ["The DFT code strained the relaxed crystal in B3LYP. Its stresses are corrected for a coarse k-mesh by runs of r²SCAN."], "in_general": "The crystal is strained slightly along each independent direction, in the hybrid that relaxed it and its own magnetic order. Each cell's atoms are relaxed on a coarse k-mesh, and r²SCAN's change of stress on a fine one corrects for that, except in a magnetic or correlated insulator, or where a strain nearly closes r²SCAN's gap. The moduli are Hill's means at 0 K. The DFT code relaxes the crystal and each strained cell's atoms, and gives the stresses. Our own scripts combine them and fit the constants."}, "notes": ["The DFT code strained the relaxed crystal in B3LYP. Its stresses are corrected for a coarse k-mesh by runs of r²SCAN."], "values": {"bulk_modulus_in_GPa": 157, "shear_modulus_in_GPa": 86, "Young's_modulus_in_GPa": 218}, "structure": {"cell": {"a": 5.723, "b": 7.96, "c": 5.555}, "sites": [["Ca", "4c", 0.052, 0.25, 0.4864], ["Sn", "4a", 0, 0, 0], ["O", "4c", 0.4597, 0.25, 0.6043], ["O", "8d", 0.2017, 0.5549, 0.6983]], "relaxed_in": "B3LYP", "starting_structure": "a measured one from the Crystallography Open Database"}, "notes_on_the_results": {"notes": ["Elastic constants in GPa (atoms relaxed under strains of about 1%, x along a and y in the plane of a and b): C₁₁ = 290, C₁₂ = 96.3, C₁₃ = 108, C₂₂ = 266, C₂₃ = 94.5, C₃₃ = 261, C₄₄ = 78.6, C₅₅ = 84.5, C₆₆ = 95.3.", "A polycrystal, by Hill's mean: bulk modulus 157 GPa, shear modulus 86.0 GPa, Young's modulus 218 GPa, Poisson's ratio 0.27.", "Held at B3LYP's lattice and not its own, and with its atoms relaxed, r²SCAN gives a bulk modulus of 150 GPa and a shear modulus of 85.5 GPa."]}, "run_times": {"this_calculation": ["r²SCAN relaxation in a fixed cell for the elastic constants, 7 runs (20 atoms, 72 k-points, 4 steps): 8 to 29 s each on 16 vCPUs, summing to 1.7 min.", "B3LYP relaxation in a fixed cell for the elastic constants, 6 runs (20 atoms, 18 k-points): from 15 s to 46 s (both of those: 3 steps) on 16 vCPUs, summing to 2.4 min.", "r²SCAN single point for the elastic constants, 12 runs (20 atoms): from 10 s (18 k-points) to 26 s (72 k-points) on 4 vCPUs, summing to 3.7 min.", "Together these used 80 vCPU-minutes."]}}